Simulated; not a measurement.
{"title": "HF breaking the Si–Si back bond of (*Si)₃SiBr, on Si(111), with one H on each top Si atom", "sort": "cleavage of a back bond", "process": "chemical etching, by neutral molecules or atoms in a vacuum, with no ions, light or solvent", "equation": "(*Si)₃SiBr + HF(g) → (*Si)₂SiBrF + *SiH", "notation": "A star marks an atom that is bound to the rest of the solid, a dot a dangling bond, and (g) one molecule or atom in the gas.", "surface": "Si(111), with one H on each top Si atom. On the reacting Si atom, Br took the place of H.", "molecules": ["HF, hydrogen fluoride"], "series": [{"series": "A molecule breaks one of a surface atom's bonds (the proton's relay: none; the surface: Si(111), with one H on each top Si atom; the site: 1; the bond: to *Si (a back bond); the atom's end groups: Br; the atom's bonds to the solid: 3)", "what_changes": "the etchant", "here": "HF"}, {"series": "A molecule breaks one of a surface atom's bonds (the etchant: HF; the proton's relay: none; the surface: Si(111), with one H on each top Si atom; the site: 1; the bond: to *Si (a back bond); the atom's bonds to the solid: 3)", "what_changes": "the atom's end groups", "here": "Br"}, {"series": "A molecule breaks one of a surface atom's bonds (the etchant: HF; the proton's relay: none; the atom's end groups: Br; the atom's bonds to the solid: 3; the kind of bond: one to the solid)", "what_changes": "the surface and its site", "here": "Si(111), with one H on each top Si atom; site 1; (*Si)₃SiBr; bond to *Si (a back bond)"}], "method": {"slab": "The slab was cut from the bulk crystal, with 3 bilayers and an H-capped back. The lowest bilayer and its H are held. For this record DFT relaxed all but the 27 held atoms of the slab's 72 (Si₅₄H₁₇Br), in a periodic cell of 11.53 by 11.53 Å at 120° (1.15 nm²) that is 27.5 Å high. The cell's sides and the held atoms' places were set beforehand, with our DFT code, another plane-wave PAW code.", "dft": "Plane-wave PAW DFT in VASP 6.6.1, with a cutoff of 500 eV, a 2×2 mesh of k-points shifted from Γ by 0.5 and 0.5 of a step, Gaussian smearing of 0.01 eV and a dipole correction. Each gas is one molecule in a box, at the same cutoff. The PAW datasets are VASP's Br_GW, F_GW_new, H_GW and Si, whose projectors are applied in real space on slabs. Structures were converged on r²SCAN+rVV10's own forces, to 0.03 eV/Å unless a doubt says otherwise, by our optimiser, in which a learned potential only chooses the next point. Each energy is then a single point from a fresh start, with its total moment held at a whole number. Where a closed shell on a slab had orbitals that polarise easily, or a narrow gap, a start with opposed moments was tried too, and a triplet if that won, if the gap was narrow or, in r²SCAN+rVV10, if one atom had filled and empty levels close together. A molecule with a small gap was tried at other total moments. Other methods began from r²SCAN+rVV10's moments, and on a slab kept an open shell's total. The lowest state is given, and that search can miss a lower one. The values in HSE06-D3(BJ), rev-vdW-DF2 and RPBE are such single points on r²SCAN+rVV10's structures, and not those methods' own minima or saddles. RPBE has no dispersion term, so can put a state that dispersion binds, as it does a large adsorbed molecule, far too high. Short launches in RPBE start each run, seed its spins, and print the charges of r²SCAN+rVV10's orbitals, which they then hold still. Their energies and forces, of which VASP can warn, aren't used. HSE06's exact exchange is on VASP's coarser grid (PRECFOCK = Fast), which by an estimate puts about 1% of such cases off by 0.02 to 0.05 eV, or over 10% of a small value.", "search": "Paths were searched with the potential PET-MAD (PET-MAD-S 1.6, learned from r²SCAN without spin), with D3(BJ) added. From 3 choices of reacting atoms it relaxed 108 poses with the bonds half made, tried to climb from 14 of them to saddles, and drove the bonds from 10 other starts, and found 21 paths, repeats included. 4 of the lowest paths were then tried in DFT. The record gives one that runs downhill from the gas if there is one, and otherwise the lowest, preferring those without side reactions. Each saddle has a negative curvature in DFT, and was followed down on both sides. A lower path, or another reaction altogether, may exist. Any barrier between the gas and the path's start wasn't searched for in DFT. Beside those counts, a second search from 28 new starts, with another learned potential, offered DFT two further paths. The path that is given came from it. The lowest product was also sought by a second search, from new starts.", "zero_point_terms": "They are harmonic, from the vibrations of 12 atoms at and around the reacting bonds, with all the others held. DFT's are from central differences of 0.03 Å, which soften the turning of an X–H, so that a free H₂'s or HF's reads up to about 200i cm⁻¹. "}, "known_errors": ["Where 17 saddles from the same search were set against experiments, mostly for small molecules on silicon and metals, r²SCAN+rVV10's energy from the gas was off by 0.38 eV on average (70% of their mean size), and too low in 16. Against seven measured activation energies of eliminations from silanes, halodisilanes and germanes in the gas, r²SCAN+rVV10 with zero-point terms was off by 0.18 eV on average (8%), and missed our mark on the changes between like reactions (0.28 eV off, or about 100% of their mean size). On those molecules ωB97M-V (7%) and CCSD(T) (5%) met our marks. The highest step of one atom's removal didn't predict the measured activation energies of eight whole etches of Si and SiO₂, and missed our mark. Three of those, all by halogens or their atoms, had a stage for which no path to a stable product was found, and the other five were off by 0.8 eV on average (about 80%). These checks, and any counts of repeated searches, are from calculations in our DFT code, another code. The quickest 26 of 28 steps that were searched afresh in both codes had the same sort of outcome, though in one a search found only a part of the path. Their r²SCAN+rVV10 barriers and other energies differed by a mean 0.018 eV (under 2%), and by at most 0.05 eV but for two reaction energies (0.13 and 0.28 eV), whose searches probably found different products. The other 2 weren't compared.", "In a random 44 steps with a whole barrier, a harder search from another seed moved that by a mean 0.04 eV (3%), and lowered no highest saddle by over 0.05 eV, but in two it found only a barrier 0.3 or 0.5 eV (5 or 48%) higher. Of eight with a partial or stray path, it lowered one by 1.05 eV (75% of those barriers' mean). Of 11 with no barrier, it gave a saddle in one. ", "Energies are electronic ones, extrapolated to no smearing, with no zero-point, thermal or entropy terms and no spin–orbit coupling. They hold for this slab and coverage, and the slab's size wasn't varied for this case."], "reacting_bonds": {"mechanism_searched": "The reacting Si atom gains F, and the Si atom from which it parts gains H.", "site_and_mechanism": "directly", "bonds_to_form": ["Si46–F73", "Si37–H74"], "bonds_to_break": ["F73–H74", "Si46–Si37"]}, "outcome": "Two saddles were found on the path.", "values": [{"quantity": "barrier", "definition": "The energy of saddle 1 less that of the adsorbed complex. It's the path's largest rise from a minimum to a later saddle. The path itself starts 0.08 eV above the latter, and no barrier between those two was calculated.", "eV": {"r²SCAN+rVV10": 2.05, "HSE06-D3(BJ)": 2.29, "rev-vdW-DF2": 1.94, "RPBE": 2.24}, "agreement": "The slab's 3 methods with dispersion span 0.35 eV, or 17% of r²SCAN+rVV10's value.", "zero_point_term_to_add_eV": {"r²SCAN+rVV10": -0.14}}, {"quantity": "saddle's energy from the gas", "definition": "The energy of saddle 1 less that of the reactants apart. It's negative where the saddle lies below the gas's level.", "eV": {"r²SCAN+rVV10": 1.82, "HSE06-D3(BJ)": 2.08, "rev-vdW-DF2": 1.72, "RPBE": 2.18}, "agreement": "The slab's 3 methods with dispersion agree on the sign, and span 0.36 eV, or 20% of r²SCAN+rVV10's value. RPBE, without dispersion, has the same sign as r²SCAN+rVV10.", "zero_point_term_to_add_eV": {"r²SCAN+rVV10": -0.09}}, {"quantity": "reverse barrier", "definition": "The energy of saddle 1 less that of the path's end. It's the largest such rise on the way back from the path's end.", "eV": {"r²SCAN+rVV10": 1.98, "HSE06-D3(BJ)": 2.03, "rev-vdW-DF2": 1.8, "RPBE": 1.83}, "agreement": "The slab's 3 methods with dispersion span 0.23 eV, or 12% of r²SCAN+rVV10's value.", "zero_point_term_to_add_eV": {"r²SCAN+rVV10": -0.11}}, {"quantity": "adsorption energy", "definition": "The energy of the adsorbed complex less that of the reactants apart. It's negative where the gas binds, before it reacts. Only places near the reacting sites were searched.", "eV": {"r²SCAN+rVV10": -0.23, "HSE06-D3(BJ)": -0.21, "rev-vdW-DF2": -0.22, "RPBE": -0.06}, "agreement": "The slab's 3 methods with dispersion agree on the sign, and span 0.02 eV, or 9% of r²SCAN+rVV10's value. RPBE, without dispersion, has the same sign as r²SCAN+rVV10.", "zero_point_term_to_add_eV": {"r²SCAN+rVV10": 0.05}}, {"quantity": "reaction energy", "definition": "The energy of the path's end less that of the reactants apart. It's negative where the step releases energy. The product is the minimum in which this path ends, and may not be the lowest.", "eV": {"r²SCAN+rVV10": -0.17, "HSE06-D3(BJ)": 0.05, "rev-vdW-DF2": -0.08, "RPBE": 0.35}, "agreement": "The slab's 3 methods with dispersion disagree on the sign, and span 0.22 eV, or 129% of r²SCAN+rVV10's value. RPBE, without dispersion, has the opposite sign to r²SCAN+rVV10.", "zero_point_term_to_add_eV": {"r²SCAN+rVV10": 0.03}}, {"quantity": "reaction energy to the lowest product found", "definition": "The same equation's energy, to the lowest product found, which was built from another form of it by exchanging two groups on the reacting atom, and relaxed by DFT. No path to that product was calculated. This case's series take this value. Its route or site: directly. In it Si37 is bonded to H74, Si31, Si49 and Si50; Si46 is bonded to F73, Br72, Si45 and Si43; F73 is bonded to Si46; H74 is bonded to Si37.", "eV": {"r²SCAN+rVV10": -0.25, "HSE06-D3(BJ)": -0.04, "rev-vdW-DF2": -0.15, "RPBE": 0.32}, "agreement": "The slab's 3 methods with dispersion agree on the sign, and span 0.21 eV, or 84% of r²SCAN+rVV10's value. RPBE, without dispersion, has the opposite sign to r²SCAN+rVV10."}], "rate_constants": {"about": "log₁₀ of rates in s⁻¹ over one saddle at one site, by harmonic transition-state theory. Each takes its method's energies, and r²SCAN+rVV10's quantum vibrations of the atoms that the zero-point terms cover, with those under 50 cm⁻¹ raised to that. The spread is that of the methods with dispersion. It isn't the whole error, since tunnelling, other paths, anharmonic motion and the other atoms' entropy are left out. None is given where a barrier is too low for the theory, or from a molecule that the method binds by under 3kT. They haven't been checked against measurements, and aren't rates of growth or etching.", "tables": [{"of": "From the gas over saddle 1. It's for a free site and an ideal gas at 1 Torr, and holds while adsorbed molecules mostly desorb again. None is given where they would mostly fill the site.", "rates": [{"celsius": 25, "log10_per_second": {"r²SCAN+rVV10": -26.4, "HSE06-D3(BJ)": -30.8, "rev-vdW-DF2": -24.8, "RPBE": -32.5}, "spread_in_decades": 6.0}, {"celsius": 250, "log10_per_second": {"r²SCAN+rVV10": -13.9, "HSE06-D3(BJ)": -16.4, "rev-vdW-DF2": -13.0, "RPBE": -17.4}, "spread_in_decades": 3.4}, {"celsius": 600, "log10_per_second": {"r²SCAN+rVV10": -7.2, "HSE06-D3(BJ)": -8.7, "rev-vdW-DF2": -6.6, "RPBE": -9.2}, "spread_in_decades": 2.1}]}, {"of": "From the adsorbed complex over saddle 1. The molecule can desorb instead, so this doesn't rank gases by how readily they react.", "rates": [{"celsius": 25, "log10_per_second": {"r²SCAN+rVV10": -20.7, "HSE06-D3(BJ)": -24.9, "rev-vdW-DF2": -18.9, "RPBE": null}, "spread_in_decades": 6.0}, {"celsius": 250, "log10_per_second": {"r²SCAN+rVV10": -6.9, "HSE06-D3(BJ)": -9.3, "rev-vdW-DF2": -5.9, "RPBE": null}, "spread_in_decades": 3.4}]}, {"of": "Backwards from the path's end over saddle 1.", "rates": [{"celsius": 25, "log10_per_second": {"r²SCAN+rVV10": -19.0, "HSE06-D3(BJ)": -19.9, "rev-vdW-DF2": -16.0, "RPBE": -16.4}, "spread_in_decades": 3.9}, {"celsius": 250, "log10_per_second": {"r²SCAN+rVV10": -5.2, "HSE06-D3(BJ)": -5.7, "rev-vdW-DF2": -3.5, "RPBE": -3.7}, "spread_in_decades": 2.2}, {"celsius": 600, "log10_per_second": {"r²SCAN+rVV10": 2.2, "HSE06-D3(BJ)": 1.9, "rev-vdW-DF2": 3.2, "RPBE": 3.1}, "spread_in_decades": 1.3}]}]}, "notes": ["Where two minima follow each other on the path, the saddle between them wasn't located. They can differ in conformation or in bonding."], "states": {"about": "All of these are r²SCAN+rVV10's, unless a key names another method. An atom's number is its place in the cell, and a bonded neighbour is any atom within about 1.3 times the sum of the covalent radii, which at a saddle can be a mere contact. Energies count from the surface before the step, with any arriving gas far away. An imaginary wavenumber is from DFT's curvature along a direction that the optimiser's model gave, so its size is roughly a lower limit. Stiff vibrations are the harmonic ones above 1300 cm⁻¹, of the atoms around the reacting bonds alone. A slab's gap and edges are those of the whole thin slab at its k-points, surface states and underside included, so they aren't the material's own. Those points omit Γ, so they can overstate even the slab's gap, and serve only to compare states. Where a molecule has no bound empty level, its LUMO is a state of its box. The dipole is the whole cell's, and is positive where its positive end is on top. Bader's charges are left out where their basins were doubtful, and on a slab with covalent bonds between like atoms, where their signs can mislead. Hirshfeld's are on another scale, and are usually several times smaller. ", "in_order": [{"state": "the surface before the step", "is": "a minimum", "lengths_Å": {"Si46–Si37": 2.34}, "stiff_vibrations_per_cm": [2151, 2154], "bonded_neighbours_Å": {"Si37": "Si46 2.34, Si50 2.35, Si49 2.35, Si31 2.35", "Si46": "Br72 2.26, Si45 2.34, Si37 2.34, Si43 2.34"}, "hirshfeld_charges_e": {"Si37": -0.01, "Si46": 0.07}, "gap_eV": {"r²SCAN+rVV10": 1.43, "HSE06-D3(BJ)": 1.85}, "band_edges_from_the_vacuum_eV": {"r²SCAN+rVV10": {"highest_filled": -5.25, "lowest_empty": -3.82}, "HSE06-D3(BJ)": {"highest_filled": -5.5, "lowest_empty": -3.65}}, "dipole_e_Å": -0.12}, {"state": "the arriving gas", "is": "a molecule of HF", "lengths_Å": {"F73–H74": 0.92}, "stiff_vibrations_per_cm": [4055], "bonded_neighbours_Å": {"F73": "H74 0.92", "H74": "F73 0.92"}, "hirshfeld_charges_e": {"F73": -0.22, "H74": 0.22}, "homo_lumo_gap_eV": {"r²SCAN+rVV10": 9.72, "HSE06-D3(BJ)": 10.73}}, {"state": "the adsorbed complex", "is": "a minimum off the path, the lowest that was found with the gas whole, which may lie at another site", "energy_eV": -0.23, "lengths_Å": {"F73–H74": 0.93, "H74–Br72": 2.35, "F73–Br72": 3.28}, "stiff_vibrations_per_cm": [2150, 2179, 3763], "bonded_neighbours_Å": {"Br72": "Si46 2.28", "F73": "H74 0.93", "H74": "F73 0.93"}, "hirshfeld_charges_e": {"Br72": -0.03, "F73": -0.21, "H74": 0.13}, "gap_eV": {"r²SCAN+rVV10": 1.42, "HSE06-D3(BJ)": 1.85}, "dipole_e_Å": -0.3}, {"state": "the path's start", "is": "a minimum", "energy_eV": -0.15, "lengths_Å": {"Si46–F73": 5.24, "Si37–H74": 4.43, "F73–H74": 0.93, "Si46–Si37": 2.34}}, {"state": "saddle 1", "is": "a saddle", "energy_eV": 1.82, "lengths_Å": {"Si46–F73": 1.9, "Si37–H74": 1.76, "F73–H74": 1.35, "Si46–Si37": 2.42}, "angles_deg": {"H74–F73–Si46": 88, "Si37–Si46–F73": 79, "F73–H74–Si37": 126, "Si46–Si37–H74": 64}, "imaginary_wavenumber_per_cm": 950, "stiff_vibrations_per_cm": [2156, 2160], "bonded_neighbours_Å": {"Si37": "H74 1.76, Si49 2.33, Si31 2.37, Si46 2.42, Si50 2.59", "Si46": "F73 1.90, Br72 2.30, Si43 2.36, Si45 2.42, Si37 2.42", "F73": "Si46 1.90", "H74": "Si37 1.76, Si50 1.77"}, "hirshfeld_charges_e": {"Si37": 0.04, "Si46": 0.12, "F73": -0.16, "H74": 0.02}, "gap_eV": {"r²SCAN+rVV10": 1.36, "HSE06-D3(BJ)": 1.77}, "dipole_e_Å": -0.28, "other_bonds_since_the_reactants": "Si50–H74 formed"}, {"state": "intermediate 1", "is": "a minimum", "energy_eV": 1.04, "lengths_Å": {"Si46–F73": 1.68, "Si37–H74": 1.65, "F73–H74": 2.7, "Si46–Si37": 2.32}, "other_bonds_since_the_reactants": "Si50–H74 formed, and Si37–Si50 parted"}, {"state": "intermediate 2", "is": "a minimum", "energy_eV": 1.12, "lengths_Å": {"Si46–F73": 1.65, "Si37–H74": 1.61, "F73–H74": 2.47, "Si46–Si37": 2.47}, "other_bonds_since_the_reactants": "Si50–H74 formed, and Si37–Si50 parted"}, {"state": "saddle 2", "is": "a saddle", "energy_eV": 1.26, "lengths_Å": {"Si46–F73": 1.64, "Si37–H74": 1.55, "F73–H74": 2.35, "Si46–Si37": 2.71}, "angles_deg": {"H74–F73–Si46": 76, "Si37–Si46–F73": 71, "F73–H74–Si37": 84, "Si46–Si37–H74": 66}, "imaginary_wavenumber_per_cm": 310, "stiff_vibrations_per_cm": [1836, 2180, 2183], "bonded_neighbours_Å": {"Si37": "H74 1.55, Si31 2.30, Si49 2.34, Si50 2.63, Si46 2.71", "Si46": "F73 1.64, Br72 2.34, Si45 2.36, Si43 2.38, Si37 2.71", "F73": "Si46 1.64", "H74": "Si37 1.55, Si50 1.75"}, "hirshfeld_charges_e": {"Si37": 0.03, "Si46": 0.18, "F73": -0.18, "H74": -0.04}, "gap_eV": {"r²SCAN+rVV10": 1.18, "HSE06-D3(BJ)": 1.57}, "dipole_e_Å": -0.31, "other_bonds_since_the_reactants": "Si50–H74 formed"}, {"state": "the path's end", "is": "a minimum", "energy_eV": -0.17, "lengths_Å": {"Si46–F73": 1.62, "Si37–H74": 1.51, "F73–H74": 2.29, "Si46–Si37": 3.24}, "stiff_vibrations_per_cm": [2021, 2167, 2170], "bonded_neighbours_Å": {"Si37": "H74 1.51, Si31 2.30, Si50 2.33, Si49 2.33", "Si46": "F73 1.62, Br72 2.27, Si45 2.37, Si43 2.38", "F73": "Si46 1.62", "H74": "Si37 1.51"}, "hirshfeld_charges_e": {"Si37": 0.06, "Si46": 0.23, "F73": -0.17, "H74": -0.09}, "gap_eV": {"r²SCAN+rVV10": 1.49, "HSE06-D3(BJ)": 1.91}, "dipole_e_Å": -0.21}]}, "structures": {"about": "Positions in Å of the reacting groups and the atoms that hold them, with the vacuum along +z. The minima and saddles are r²SCAN+rVV10's. The slab is periodic in its plane, so two bonded atoms may be printed a cell apart.", "the path's start": "Si31 5.77 5.55 11.40; Si37 5.78 5.54 13.75; Si43 1.91 5.55 13.75; Si45 3.85 2.21 13.76; Si46 3.84 4.44 14.48; Si49 7.69 4.43 14.53; Si50 5.77 7.76 14.50; Br72 3.85 4.48 16.73; F73 3.97 8.64 17.61; H74 4.60 8.18 17.11", "saddle 1": "Si31 5.75 5.57 11.42; Si37 5.77 5.42 13.78; Si43 1.92 5.52 13.80; Si45 3.82 2.27 13.80; Si46 3.78 4.47 14.79; Si49 7.73 4.43 14.56; Si50 5.80 7.90 14.52; Br72 3.49 3.46 16.84; F73 4.05 6.01 15.88; H74 5.00 6.41 15.01", "saddle 2": "Si31 5.77 5.58 11.31; Si37 5.67 5.27 13.59; Si43 1.91 5.51 13.89; Si45 3.81 2.17 13.87; Si46 3.59 4.23 14.99; Si49 7.66 4.47 14.53; Si50 5.77 7.76 14.44; Br72 2.35 3.54 16.84; F73 4.71 4.82 16.03; H74 4.77 6.34 14.24", "the path's end": "Si31 5.83 5.59 11.27; Si37 5.83 5.59 13.57; Si43 1.84 5.51 13.90; Si45 3.77 2.16 13.90; Si46 3.37 4.16 15.12; Si49 7.62 4.41 14.48; Si50 5.71 7.72 14.49; Br72 2.27 3.54 17.00; F73 4.60 4.85 15.92; H74 4.53 4.83 13.63"}, "notes_on_the_results": {"doubts": ["By intermediate 1, Si37–Si50 parted too. The equation doesn't show that, and the energies include it."]}, "run_times": ["r²SCAN+rVV10 relaxation in VASP, with the learned potential PET-MAD choosing the steps (72 atoms): 493 s on 16 vCPUs (AMD EPYC).", "r²SCAN+rVV10 single point in VASP, after a rough start in RPBE, 14 runs (72 to 74 atoms): 180 to 404 s each on 32 vCPUs (AMD EPYC, Intel Xeon).", "search for the step's paths with the learned potential PET-MAD and D3(BJ) (74 atoms): 2,363 s on 16 vCPUs (AMD EPYC).", "starts for a second search with the learned potential PET-MAD and D3(BJ) (74 atoms): 200 s on 8 vCPUs (AMD EPYC).", "searches for saddles and their ends with a learned potential, and not DFT (74 atoms): 19 s on one shared H100.", "single points on a second search's paths with the learned potential PET-MAD and D3(BJ) (74 atoms): 28 s on 4 vCPUs (AMD EPYC).", "r²SCAN+rVV10 relaxation in VASP, with the learned potential PET-MAD choosing the steps, 7 runs (72 to 74 atoms): 238 to 805 s each on 32 vCPUs (AMD EPYC, Intel Xeon).", "r²SCAN+rVV10 relaxation of a molecule in VASP, with the learned potential PET-MAD choosing the steps (2 atoms): 112 s on 8 vCPUs (AMD EPYC).", "r²SCAN+rVV10 single point of a molecule in VASP, after a rough start in RPBE (2 atoms): 94 s on 8 vCPUs (AMD EPYC).", "r²SCAN+rVV10 search for saddles and their ends in VASP, with the learned potential PET-MAD choosing the steps (74 atoms): 9,584 s on 32 vCPUs (AMD EPYC).", "search for the lowest product with the learned potential PET-MAD and D3(BJ) (74 atoms): 185 s on 16 vCPUs (AMD EPYC).", "first guesses at the step's saddles with the learned potential PET-MAD and D3(BJ) (74 atoms): 173 s on 16 vCPUs (AMD EPYC).", "relaxations with a learned potential, and not DFT (74 atoms): 53 s on one shared H100.", "checks of the proposed structures with the learned potential PET-MAD and D3(BJ) (74 atoms): 14 s on 8 vCPUs (Intel Xeon).", "rev-vdW-DF2 single point in VASP, after a rough start in RPBE, 6 runs (72 to 74 atoms): 168 to 360 s each on 16 vCPUs (AMD EPYC, Intel Xeon).", "RPBE single point in VASP, after a rough start in RPBE, 6 runs (72 to 74 atoms): 165 to 313 s each on 16 vCPUs (AMD EPYC, Intel Xeon).", "HSE06-D3(BJ) single point in VASP, after a rough start in RPBE, 6 runs (72 to 74 atoms): 487 to 1,133 s each on 32 vCPUs (AMD EPYC, Intel Xeon).", "rev-vdW-DF2 single point of a molecule in VASP, after a rough start in RPBE (2 atoms): 34 s on 8 vCPUs (AMD EPYC).", "RPBE single point of a molecule in VASP, after a rough start in RPBE (2 atoms): 20 s on 8 vCPUs (AMD EPYC).", "HSE06-D3(BJ) single point of a molecule in VASP, after a rough start in RPBE (2 atoms): 30 s on 8 vCPUs (AMD EPYC).", "r²SCAN+rVV10 force constants by finite differences in VASP, 5 runs (72 to 74 atoms): 5,200 to 7,930 s each on 32 vCPUs (AMD EPYC, Intel Xeon).", "r²SCAN+rVV10 force constants by finite differences in VASP (2 atoms): 263 s on 8 vCPUs (AMD EPYC)."]}